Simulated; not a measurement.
{"formula": "BiAsO4", "space_group": "I4_1/a", "property": "band gap", "method": {"name": "HSE06, without phonons or spin–orbit coupling, but for the values that name the coupling", "program": "dft", "known_error": "In our tests on 56 compounds of Tl, Pb or Bi, HSE06 without spin–orbit coupling missed the measured gap by 0.5 eV on average, and was usually too wide."}, "notes": ["HSE06's band edges were sought on its k-mesh, at points where the ground state's bands lie at or near their edges, and where its own levels pointed to a narrower gap. So a place that symmetry doesn't fix is usually taken from those bands, and is only rough.", "The change that spin–orbit coupling makes to the gap is from HSE06 made self-consistent with it.", "In our tests on 16 gaps under 4 eV, HSE06 with the coupling was 0.2 eV narrower than measured on average, and it can be 1 eV narrower in an ionic crystal.", "Coordinates of k are in the reciprocal axes of the conventional cell."], "structure": {"origin_choice": 2, "cell": {"a": 5.096, "c": 11.702}, "sites": [["Bi", "4a", 0, 0.25, 0.125], ["As", "4b", 0, 0.25, 0.625], ["O", "16f", 0.14, 0.0044, 0.7023]], "relaxed_in": "r²SCAN", "starting_structure": "a calculated one from the Materials Project"}, "values": {"band_gap_eV": 4.38, "gap_type": "indirect", "valence_top_at": "near k = (0.39, 0.03, 0)", "conduction_bottom_at": "near k = (0.58, 0.15, 0)", "least_direct_gap_eV": 4.55, "least_direct_gap_at": "near k = (0.53, 0.09, 0)", "band_gap_with_spin_orbit_eV": 3.84, "least_direct_gap_with_spin_orbit_eV": 3.98}, "ground_state": {"method": "r²SCAN", "program": "dft", "energy_above_hull_meV_per_atom": 0, "band_gap_eV": 3.55, "band_gap_with_spin_orbit_eV": 3.05, "magnetic_order": "none"}, "notes_on_the_results": {"notes": ["At their nearest, the two edges' k-points lie 0.28 Å⁻¹ apart."]}, "run_times": {"this_property": ["HSE06 single point with band energies, 2 runs (12 atoms, 32 k-points): 8 s (bands at 4 k-points) and 12 s (bands at 3 k-points) on 16 vCPUs (AMD EPYC).", "HSE06+SOC single point with band energies (12 atoms, 32 k-points, bands at 4 k-points): 2.5 min on 16 vCPUs (Intel Xeon Platinum 8259CL).", "Together these used 46 vCPU-minutes."]}}